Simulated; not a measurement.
{"film": "NiSi2", "face": "NiSi₂(111)", "precursor": "Ni(iPr-dad)2", "co_reactants": ["SiH2Cl2"], "abbreviations": {"iPr-dad": "1,4-diisopropyl-1,4-diazabutadiene, C8H16N2"}, "about": "A calculated cycle of thermal atomic layer deposition (ALD), in growth on one face of the film itself, so it says nothing of nucleation on another material. Its values are calculated, and use a measurement only where they say so. The precursor and the process may never have been tried, and volatility wasn't calculated. * marks an adsorbed species, (g) a gas and (s) a solid. Formulas show which atoms are joined, and no multiple bonds.", "caveat": "In rev-vdW-DF2's tests of this slab with Cl, CO and an adatom, a finer k-mesh than the energies' moved an energy of adsorption by up to 0.02 eV (2.5%), a wider cell (where the site was the same) by 0.009 eV (1.1%), and more held layers by 0.01 eV (1.2%), where the percentages are of those energies' mean size.", "series": ["Thermal ALD on NiSi₂(111) with SiH2Cl2, in which the metal's precursor changes", "Thermal ALD on NiSi₂(111) from Ni(iPr-dad)2, in which the co-reactant changes", "Thermal ALD from Ni(iPr-dad)2 and SiH2Cl2, in which the film or its face changes"], "conditions": "Ni(iPr-dad)2 at 10 Pa for 2 s, then SiH2Cl2 at 100 Pa for 10 s, each followed by 5 s in vacuum.", "method": {"slab": "The slab was cut from the crystal at rev-vdW-DF2's lattice (a = 5.437 Å), and is 10.9 Å thick, with its lowest 50% of atoms held and Si outermost. In rev-vdW-DF2 it had the lowest surface energy of 18 endings of 9 low-index faces that aren't polar, each in its smallest cell, at chemical potentials midway between those of the film's equilibria with its two neighbouring solids.", "dft": "Plane-wave PAW DFT in our DFT code. Each adsorbed fragment and each step was calculated alone on a slab about 11 to 14 Å wide. Learned potentials proposed poses and paths, and rev-vdW-DF2 gave the structures and the adsorbates' harmonic vibrations. r²SCAN+rVV10, optB88-vdW and RPBE are single points on those. optB88-vdW is close kin to rev-vdW-DF2, so their agreement shows little. RPBE has no dispersion, and can leave a molecule unbound on those structures, which acts as a false barrier to its landing, so its kinetics means little for bulky precursors.", "network": "The steps were listed by rule: the loss of each ligand, the scissions of small fragments, chosen transfers of H and of ligands, and the ways to volatile products. A step outside that list may be faster. A metal complex or silane that any of our cycles doses is taken only in the pose in which it lands, even where a step makes it on the face. Some have a form that is lower by 0.2 to about 2 eV, so such a step can be far too slow. A larger ligand breaks down only by the one or two routes that a rough search with the learned potential PET-MAD found easiest, and takes H in one order. That choice matters: for one Ru precursor, adding other cycles' carbon fragments cut the growth 7 to 600 times, and the precursor's own deposition thousands of times.", "rates": "Harmonic transition-state theory, on the adsorbates' own modes less a saddle's lowest, with those under 50 cm⁻¹ raised to that, and ideal gases with their full entropy. There's no tunnelling, and equivalent paths count once. Diffusion and a molecule's landing in its adsorbed state are assumed to have no barrier. An atom joins or leaves a solid, with no barrier, as a bare adatom. On a flat face a lone one usually lies well above the solid, so the last ligand may leave more easily at a real step or island. A metal atom can also do so with one of the face's O, as at a kink, and in a further run with one halogen. Either can give etching, which may or may not be real. Where DFT's layers of a compound film's own elements, or of Al or Zn, gather into islands, atoms also pass straight between those and the solids, which can speed etching as well as growth, though a step's values are a lone adatom's. Other atoms first have to leave theirs.", "simulation": "Our own mean-field rate equations, with 15 sites a nm² and nothing fitted to measurements, ran from the clean face for up to 100 cycles. Residues can go on building up for thousands, so even a growth that isn't marked as still changing may later fall, or stop. By-products never return, one with a metal, Si or B but no C or H leaves no faster than its vapour pressure in that functional allows (where it isn't also a reactant, and the calculated solids and 100 Pa of O2 can make it up; RPBE's is often many powers of ten above the others', and can give false etching), and the face keeps its structure. In a cycle, residues stay on top and block the face, and a solid that their chemical potentials favour is only noted. The precursor was also run by itself, on the steps that all its cycles on this face share, and once more with its metal's carbides, nitrides, oxides and phosphides free to grow and one atomic layer of the film within reach. Any carbon of its own can also become graphite, with no barrier, in a third such run, and in no other. In those three its own O, and its N except on a nitride, are crowded as its other fragments are. No other solid has a surface of its own, so the model can miss the growth of an oxide that ends a real window. The cycles ended sooner only where they repeated exactly, or were very slow to integrate. Any others are marked as still changing if their deposit varied by over 5% plus 0.005 atoms a nm² in the last 30, unless they swing. A swing's mean can depend on the time steps. The metal and each calculated compound of the film's two elements can grow, with no barrier to nucleation or to mixing, though a bare metal atom reaches a compound only through its pure solid, and one atomic layer of the earlier film can react in each cycle, or in the whole of a reactant's run by itself. Many windows rest on that depth. Si or B that nothing takes up stays adsorbed, so its dose limits itself by assumption. Bare foreign adatoms that are under 1e-20 a site name no solid, unless the face also holds islands of them, or bare carbon chains.", "crowding": "A fragment's binding weakens as in DFT's layers of it, or of one with the same two or more atoms other than H, and steeply beyond the densest, which a small cell can make too sharp for a large ligand. Any other, and NH3, is raised by the layer's spreading pressure times its van der Waals footprint, and if it's volatile by at most its binding. Any attraction in DFT's layers is left out, unless single atoms gather into islands. A gas with a calculated vapour pressure counts as volatile above 1e-4 Pa, a sharp switch that can itself start or stop the growth. Only this cycle's own layers lend their curves, so another cycle on this face may crowd the same fragment differently. A molecule that may lie on top of the layer takes almost no room, so one that evaporates slowly can pile up past a layer. A metal complex's saddle is raised as its reactants are, and any other by the mean of its two sides. There are no hydrogen bonds between unlike species, so NH3 and H2O are hindered too much. In 5678 of our rev-vdW-DF2 calculations of a fragment or a saddle in a layer of another, made after this rule was chosen, the mean rise was 0.52 eV, and 0.80 eV by this rule, whose mean error was 0.50 eV (77% of the rises' mean size). 40% of those layers were of O, CO, Cl or F, and 75% on pure metals. A full layer can jam, since a step's products need their whole size in it, which can give a false lack of growth. Growth can be very sensitive to those sizes: making one residue 7% smaller cut one cycle's a hundredfold, and giving fragments that differ only in H their own sizes, in place of one, moved some onsets by over 200 K, in several functionals alike. The model also assumes that H crowds only H, that bare metal atoms crowd only each other, that a co-reactant's own O, N, halogen, Si, B, Al or Zn species crowd only each other (but for O beside a halide or oxide precursor), and that all the rest crowd each other. In DFT's layers those groups do crowd each other. The assumption stands in for a real layer's defects and for reactions on top of it, so the groups' amounts can add up to more than a real face holds. One further run has a single group. Where a layer was calculated in two cells, and its lone fragment binds more strongly in the wider one than in the narrower, that gain is left out, as is any smaller repulsion."}, "checks_against_measurements": ["This model missed our pass mark against published processes (70% of each outcome right, and temperatures within 50 K, better than guessing their median and 75% in order). So did an earlier version, whose cases guided its changes. It ran at its own doses, on flat faces, and is fitted to no case, but wasn't built blind to any. Growth counted, self-limited or not, at any temperature that the paper tried, unless one foreign solid stayed favoured. The figures are rev-vdW-DF2's. Its new cases are too few for a pass. Of 6 processes that grew the metal, it grew it in 3, but all of those are just old cases with one more dose. In 6 that grew an oxide or a nitride, it grew no metal, but nothing else either. For 7 precursors, its temperatures of decomposition were a mean 219 K from the published ones (42% of the absolute temperature; +162 K with its sign), or 120 K (23%; +40 K) if their carbon can become graphite, against 85 K for guessing their median. Many of the published ones are only upper bounds, and one is disputed. On the old cases, which are no test of the changes, it grew the metal in 19 of the 24 that did (RPBE in 4, and rev-vdW-DF2 in 2 if every adsorbate crowds every other), and wrongly in 3 of the 11 that didn't. It was off by 78 K (16%; +58 K) in 18 lowest reported temperatures of growth, against 47 K for guessing, and by 267 K (50%; +255 K) in 8 of decomposition, or 126 K (24%; +37 K) with graphite, against 86 K. Temperatures outside 50 to 650 °C count as those ends, and without graphite 9 of the 15 precursors didn't decompose below 650 °C. Most of the processes that grew the metal burn the ligands of Ru, Rh or Ir, and none confirms the model's growth from a chloride, or of a silicide or an aluminide.", "Against the tabulated enthalpies of 26 whole reactions of 12 precursors (halides, carbonyls and RuO₄), for each molecule of precursor, the mean absolute error was 1.57 eV (47% of the mean size) in rev-vdW-DF2, 1.59 (47%) in r²SCAN+rVV10, 1.94 (57%) in optB88-vdW and 1.76 (52%) in RPBE. Every one was too far uphill in every method, so the methods' spread doesn't show this error. VASP repeated three of them in all but RPBE, and was a further 0.05 to 0.36 eV uphill (2% to 13% of the error). In rev-vdW-DF2, 93 differences between them of over 0.3 eV (5.1 on average) were 15% off, and 95% had the right sign. So rev-vdW-DF2 missed our pass mark (0.5 eV and 15%). For 3 that burn two precursors' ligands, the mean absolute error was 5.53 eV (8.9% of the mean size) in rev-vdW-DF2, 4.46 (7.1%) in r²SCAN+rVV10, 5.67 (9.1%) in optB88-vdW and 4.88 (7.8%) in RPBE. So rev-vdW-DF2 missed our pass mark (the same).", "Against 15 barriers of small molecules on Ru, Rh, Ir and NiAl, derived from measurements (three are those of functionals that match molecular beams, one of them RPBE), the mean absolute error was 0.41 eV (46% of the mean size) in rev-vdW-DF2, 0.50 (55%) in r²SCAN+rVV10, 0.35 (39%) in optB88-vdW and 0.16 (18%) in RPBE. On average rev-vdW-DF2 put the 7 from the gas 0.56 eV (77%) too low, the 5 splittings on the surface 0.29 eV (31%) too low and the 3 recombinations 0.28 eV (22%) too high. In rev-vdW-DF2, 29 differences between them of over 0.2 eV (0.87 on average) were 58% off, and 86% had the right sign. So rev-vdW-DF2 missed our pass mark (0.2 eV and 25%, with differences under 50% off and 85% right in sign). RPBE met it. Trends between faces are barely tested. No measured case had a halogen, a precursor or a large ligand, or was on Mo or a silicide.", "Against 9 binding energies of H, O and small molecules on Ru, Rh and Ir, derived from measurements, the mean absolute error was 0.33 eV (29% of the mean size) in rev-vdW-DF2, 0.49 (43%) in r²SCAN+rVV10, 0.33 (29%) in optB88-vdW and 0.29 (25%) in RPBE. In rev-vdW-DF2, all of them were too strong. RPBE's error is mostly that of NH₃ and two alkanes, which it binds too weakly or not at all. In rev-vdW-DF2, 7 differences between them of over 0.2 eV (0.61 on average) were 25% off, and 100% had the right sign. So rev-vdW-DF2 missed our pass mark (0.2 eV and 25%, with differences under 50% off and 85% right in sign). Trends between faces are barely tested. No measured case had a halogen, a precursor or a large ligand, or was on Mo or a compound."], "this_network": {"fragments": 93, "steps": {"with a saddle": 124, "with no saddle on their lowest proposed path": 2, "with an estimated top": 2, "dropped, since a fragment of theirs falls apart by itself": 1}, "layers": 18}, "how_steps_are_given": "Each functional's list is the reaction energy and the barrier (electronic, in eV), and log10 of the rate constant per second at 200, 300 and 400 °C. All are for the bare face, and count from reactants that lie apart, so crowding changes them. A rate is the constant times each reactant's coverage, and a landing's is for one site at its dose's pressure. The bonds and the prefactor are rev-vdW-DF2's, and the prefactor goes with the electronic barrier at 300 °C. The lists of fastest steps rank only scissions, chosen transfers and desorption, and not additions or most other reverse steps, which may be faster.", "cycle": {"simulation": "rev-vdW-DF2's at 350 °C", "outcome": "self-limited growth, with solid C favoured", "its last cycle's balance for each Ni atom, to two figures, without traces but with side reactions, which an endless supply of gas can make huge": "Ni(iPr-dad)2(g) + 18 SiH2Cl2(g) → NiSi2(s) + 3.4 CH3C(CH2)NH2(g) + 0.58 CH2CNH(g) + 16 SiCl2(g) + 1.6 C2H4(g) + 0.66 C2H2(g) + 15 H2(g) + 4 HCl(g)", "route": "One closed route along that cycle's net flows, for one unit of NiSi2. Others run beside it, so its net reaction needn't be the balance.", "net": {"reaction": "Ni(iPr-dad)2(g) + 4 SiH2Cl2(g) → NiSi2(s) + 4 CH3C(CH2)NH2(g) + 2 SiCl2(g) + 2 C2H4(g) + 4 HCl(g)", "electronic energy, and free energy at 200, 300 and 400 °C with each gas at 1 bar, in eV": {"rev-vdW-DF2": [6.45, 0.74, -0.42, -1.57], "r²SCAN+rVV10": [7.32, 1.6, 0.45, -0.7], "optB88-vdW": [7.06, 1.34, 0.18, -0.96], "RPBE": [4.51, -1.21, -2.36, -3.51]}, "agreement": "The functionals disagree on the sign at 300 °C, where they differ by up to 2.81 eV, or 330% of its mean size.", "by_other_methods": {"about": "Enthalpy at 298 K, partly from measurement. The gases and the solid's free atoms are in each method, in Gaussians, with rev-vdW-DF2's vibrations. The atoms condense by their elements' measured enthalpies of sublimation (CRC Handbook, 2000), and a compound forms from its elements in rev-vdW-DF2. It has no spin–orbit coupling, whose lowering of a heavy atom would put deposition further downhill. No rate or simulation uses it. Against the tabulated enthalpies of 12 reductions of gaseous halides and oxides by H₂, the mean absolute error was 0.46 eV (20% of the mean size) in ωB97M-V, 0.55 (23%) in ωB97M(2) and 0.35 (15%) in CCSD(T). So ωB97M-V missed our pass mark (0.5 eV and 15%). On the 26 reactions by which the slabs' methods were checked, the mean absolute error was 0.72 eV (21% of the mean size) in ωB97M-V, 0.85 (25%) in ωB97M(2) and 0.32 (9.4%) in CCSD(T). On the 3 that burn ligands, the mean absolute error was 1.68 eV (2.7% of the mean size) in ωB97M-V, 1.68 (2.7%) in ωB97M(2) and 0.32 (2.1%) in CCSD(T) (on the 1 that gave a value). No scored case had Rh or Ir. The double hybrid ωB97M(2) can break down on Ni and Co complexes: it gives 4.0 eV for Ni(CO)4 → Ni + 4 CO, over twice CCSD(T)'s 1.9. No scored case had Co.", "enthalpy_at_25_°C_eV": {"ωB97M-V": 5.83, "ωB97M(2)": 6.56}}}, "doses": [{"dose": "Ni(iPr-dad)2", "sum": "Ni(iPr-dad)2(g) + 2 Si* → NiSi2(s) + 8/3 CH3C(CH2)NH2(g) + 4/3 CH2C(CH2)N* + 2 C2H4(g)", "steps": [{"step": "Ni(iPr-dad)2(g) → Ni(iPr-dad)2*", "rev-vdW-DF2": [-1.28, 0.0, 3.6, 3.6, 3.6], "r²SCAN+rVV10": [-1.39, 0.0, 3.6, 3.6, 3.6], "optB88-vdW": [-1.49, 0.0, 3.6, 3.6, 3.6], "RPBE": [0.45, 0.45, -7.7, -6.6, -5.9]}, {"step": "Ni(iPr-dad)2* → Ni(iPr-dad)* + iPr-dad*", "note": "Its top isn't a converged saddle, but is held where a learned potential's was.", "rev-vdW-DF2": [-3.21, 0.69, 5.2, 6.5, 7.4], "r²SCAN+rVV10": [-3.64, 0.8, 4.0, 5.5, 6.6], "optB88-vdW": [-3.08, 0.62, 6.0, 7.1, 7.9], "RPBE": [-2.38, 0.96, 2.4, 4.2, 5.4], "log10_prefactor": 12.6}, {"step": "Ni(iPr-dad)* → Ni* + iPr-dad*", "rev-vdW-DF2": [-0.31, 0.65, 5.8, 7.0, 7.8], "r²SCAN+rVV10": [-0.31, 0.77, 4.5, 5.9, 6.9], "optB88-vdW": [-0.37, 0.61, 6.3, 7.4, 8.1], "RPBE": [-0.56, 0.46, 7.9, 8.7, 9.3], "bonds_at_the_saddle": "Ni–N 2.71 Å", "log10_prefactor": 12.7}, {"step": "iPr-dad* → CH3CH(CH3)NCHCNCH(CH3)CH3* + H*", "times": "2", "rev-vdW-DF2": [0.47, 1.18, 2.1, 4.0, 5.3], "r²SCAN+rVV10": [0.42, 1.18, 2.1, 4.0, 5.4], "optB88-vdW": [0.55, 1.3, 0.8, 2.9, 4.4], "RPBE": [0.62, 1.32, 0.6, 2.7, 4.3], "bonds_at_the_saddle": "C–H 1.48 Å", "log10_prefactor": 14.4}, {"step": "CH3CH(CH3)NCHCNCH(CH3)CH3* → CH3CH(CH3)NCHCNC(CH3)CH3* + H*", "times": "2", "rev-vdW-DF2": [0.33, 0.66, 7.3, 8.3, 9.0], "r²SCAN+rVV10": [0.28, 0.67, 7.3, 8.3, 9.0], "optB88-vdW": [0.33, 0.69, 7.0, 8.0, 8.8], "RPBE": [0.43, 0.74, 6.5, 7.6, 8.4], "bonds_at_the_saddle": "C–H 1.66 Å", "log10_prefactor": 14.1}, {"step": "CH3CH(CH3)NCHCNC(CH3)CH3* → CH3CH(CH3)NCHCNC(CH2)CH3* + H*", "times": "2", "rev-vdW-DF2": [-0.1, 0.8, 6.6, 7.9, 8.8], "r²SCAN+rVV10": [-0.3, 0.8, 6.6, 7.9, 8.8], "optB88-vdW": [-0.14, 0.8, 6.6, 7.8, 8.8], "RPBE": [-0.14, 0.78, 6.8, 8.0, 8.9], "bonds_at_the_saddle": "C–H 1.56 Å", "log10_prefactor": 14.9}, {"step": "CH3CH(CH3)NCHCNC(CH2)CH3* → CH3CH(CH3)NCHC* + CH3C(CH2)N*", "times": "2", "rev-vdW-DF2": [-0.04, 1.01, 2.7, 4.5, 5.8], "r²SCAN+rVV10": [0.01, 1.08, 1.9, 3.9, 5.2], "optB88-vdW": [-0.08, 0.98, 3.0, 4.7, 6.0], "RPBE": [-0.1, 1.05, 2.3, 4.1, 5.5], "bonds_at_the_saddle": "N–C 1.99 Å", "log10_prefactor": 13.4}, {"step": "CH3CH(CH3)NCHC* → CH3C(CH3)NCHC* + H*", "times": "2", "rev-vdW-DF2": [0.86, 1.31, 0.4, 2.5, 4.1], "r²SCAN+rVV10": [0.79, 1.34, 0.1, 2.3, 3.8], "optB88-vdW": [0.87, 1.34, 0.1, 2.3, 3.8], "RPBE": [0.88, 1.49, -1.5, 1.0, 2.7], "bonds_at_the_saddle": "C–H 1.78 Å", "log10_prefactor": 14.1}, {"step": "CH3C(CH3)NCHC* → CH3C(CH2)NCHC* + H*", "times": "2", "rev-vdW-DF2": [0.01, 0.57, 7.3, 8.1, 8.7], "r²SCAN+rVV10": [-0.08, 0.56, 7.5, 8.3, 8.8], "optB88-vdW": [-0.02, 0.58, 7.3, 8.1, 8.7], "RPBE": [0.2, 0.71, 5.9, 6.9, 7.7], "bonds_at_the_saddle": "C–H 1.61 Å", "log10_prefactor": 13.2}, {"step": "CH3C(CH2)NCHC* → CH2C(CH2)NCHC* + H*", "times": "2", "rev-vdW-DF2": [-0.27, 0.67, 6.4, 7.4, 8.1], "r²SCAN+rVV10": [-0.43, 0.65, 6.7, 7.6, 8.3], "optB88-vdW": [-0.26, 0.71, 6.0, 7.1, 7.9], "RPBE": [-0.14, 0.83, 4.7, 6.0, 7.0], "bonds_at_the_saddle": "C–H 1.65 Å", "log10_prefactor": 13.3}, {"step": "CH2C(CH2)NCHC* → CH2C(CH2)N* + CHC*", "times": "2", "rev-vdW-DF2": [0.5, 1.46, -0.8, 1.8, 3.7], "r²SCAN+rVV10": [0.45, 1.45, -0.7, 1.9, 3.8], "optB88-vdW": [0.41, 1.36, 0.3, 2.7, 4.5], "RPBE": [0.34, 1.43, -0.5, 2.1, 3.9], "bonds_at_the_saddle": "C–N 2.22 Å", "log10_prefactor": 14.7}, {"step": "CH2C(CH2)N* + H* → CH2C(CH2)NH*", "times": "2/3", "rev-vdW-DF2": [-0.43, 0.92, 3.6, 5.2, 6.4], "r²SCAN+rVV10": [-0.38, 1.05, 2.2, 4.0, 5.4], "optB88-vdW": [-0.35, 1.03, 2.4, 4.2, 5.5], "RPBE": [-0.44, 1.01, 2.6, 4.4, 5.7], "bonds_at_the_saddle": "N–H 1.66 Å", "log10_prefactor": 13.3}, {"step": "CH2C(CH2)NH* + H* → CH2C(CH2)NH2*", "times": "2/3", "rev-vdW-DF2": [0.28, 1.07, 2.4, 4.3, 5.7], "r²SCAN+rVV10": [0.37, 1.17, 1.3, 3.4, 4.9], "optB88-vdW": [0.33, 1.1, 2.1, 4.1, 5.5], "RPBE": [0.22, 1.0, 3.1, 4.9, 6.2], "bonds_at_the_saddle": "N–H 1.49 Å", "log10_prefactor": 13.7}, {"step": "CH2C(CH2)NH2* + H* → CH3C(CH2)NH2*", "times": "2/3", "rev-vdW-DF2": [0.27, 0.87, 5.1, 6.6, 7.7], "r²SCAN+rVV10": [0.41, 1.0, 3.7, 5.4, 6.7], "optB88-vdW": [0.29, 0.87, 5.1, 6.6, 7.7], "RPBE": [0.12, 0.76, 6.2, 7.5, 8.5], "bonds_at_the_saddle": "C–H 1.66 Å", "log10_prefactor": 14.2}, {"step": "CH3C(CH2)N* + H* → CH3C(CH2)NH*", "times": "2", "rev-vdW-DF2": [-0.18, 1.08, 2.1, 4.0, 5.4], "r²SCAN+rVV10": [-0.07, 1.23, 0.6, 2.8, 4.3], "optB88-vdW": [-0.14, 1.14, 1.6, 3.6, 5.0], "RPBE": [-0.31, 1.14, 1.5, 3.5, 4.9], "bonds_at_the_saddle": "N–H 1.50 Å", "log10_prefactor": 13.6}, {"step": "CH3C(CH2)NH* + H* → CH3C(CH2)NH2*", "times": "2", "rev-vdW-DF2": [0.32, 0.94, 3.6, 5.3, 6.5], "r²SCAN+rVV10": [0.39, 1.0, 3.0, 4.8, 6.0], "optB88-vdW": [0.38, 0.97, 3.3, 5.1, 6.3], "RPBE": [0.25, 0.87, 4.4, 5.9, 7.0], "bonds_at_the_saddle": "N–H 1.49 Å", "log10_prefactor": 13.6}, {"step": "CH3C(CH2)NH2* → CH3C(CH2)NH2(g)", "times": "8/3", "rev-vdW-DF2": [1.14, 1.14, 5.7, 7.7, 9.0], "r²SCAN+rVV10": [1.33, 1.33, 3.7, 6.0, 7.6], "optB88-vdW": [1.15, 1.15, 5.6, 7.6, 8.9], "RPBE": [0.35, 0.35, 13.0, 13.1, 13.1], "log10_prefactor": 17.7}, {"step": "CHC* + H* → C2H2*", "times": "2", "rev-vdW-DF2": [-0.86, 0.69, 6.3, 7.4, 8.3], "r²SCAN+rVV10": [-0.88, 0.79, 5.2, 6.6, 7.5], "optB88-vdW": [-0.81, 0.75, 5.6, 6.9, 7.8], "RPBE": [-0.79, 0.72, 5.9, 7.1, 8.0], "bonds_at_the_saddle": "C–H 1.50 Å", "log10_prefactor": 13.5}, {"step": "C2H2* + H* → CH2CH*", "times": "2", "rev-vdW-DF2": [-0.37, 1.01, 3.2, 5.0, 6.2], "r²SCAN+rVV10": [-0.29, 1.2, 1.1, 3.3, 4.8], "optB88-vdW": [-0.42, 1.03, 3.0, 4.8, 6.0], "RPBE": [-0.61, 1.0, 3.3, 5.0, 6.3], "bonds_at_the_saddle": "C–H 1.81 Å", "log10_prefactor": 13.8}, {"step": "CH2CH* + H* → C2H4*", "times": "2", "rev-vdW-DF2": [-0.43, 0.95, 2.3, 3.9, 5.1], "r²SCAN+rVV10": [-0.36, 1.05, 1.2, 3.0, 4.3], "optB88-vdW": [-0.38, 1.08, 0.9, 2.8, 4.1], "RPBE": [-0.35, 1.18, -0.2, 1.9, 3.3], "bonds_at_the_saddle": "C–H 1.72 Å", "log10_prefactor": 12.3}, {"step": "C2H4* → C2H4(g)", "times": "2", "rev-vdW-DF2": [1.13, 1.13, 5.5, 7.4, 8.8], "r²SCAN+rVV10": [1.31, 1.31, 3.6, 5.9, 7.5], "optB88-vdW": [1.15, 1.15, 5.3, 7.3, 8.7], "RPBE": [0.57, 0.57, 11.5, 12.4, 13.0], "log10_prefactor": 17.4}, {"step": "Ni* → Ni(s)", "reaction_energy_eV": {"rev-vdW-DF2": 0.28, "r²SCAN+rVV10": 0.28, "optB88-vdW": 0.23, "RPBE": 0.4}}, {"step": "1/2 Ni(s) + Si* → 1/2 NiSi2(s)", "times": "2", "reaction_energy_eV": {"rev-vdW-DF2": -0.59, "r²SCAN+rVV10": -0.73, "optB88-vdW": -0.47, "RPBE": -0.49}}]}, {"dose": "SiH2Cl2", "sum": "4/3 CH2C(CH2)N* + 4 SiH2Cl2(g) → 4/3 CH3C(CH2)NH2(g) + 2 SiCl2(g) + 4 HCl(g) + 2 Si*", "steps": [{"step": "SiH2Cl2(g) → SiH2Cl2*", "times": "4", "rev-vdW-DF2": [-0.36, 0.0, 4.9, 4.9, 4.8], "r²SCAN+rVV10": [-0.37, 0.0, 4.9, 4.9, 4.8], "optB88-vdW": [-0.45, 0.0, 4.9, 4.9, 4.8], "RPBE": [0.19, 0.19, -0.4, 0.2, 0.7]}, {"step": "SiH2Cl2* → SiHCl2* + H*", "times": "4", "rev-vdW-DF2": [-0.76, 0.5, 7.4, 8.2, 8.8], "r²SCAN+rVV10": [-0.96, 0.56, 6.8, 7.7, 8.4], "optB88-vdW": [-0.75, 0.54, 7.0, 7.8, 8.4], "RPBE": [-0.63, 0.59, 6.5, 7.5, 8.1], "bonds_at_the_saddle": "Si–H 1.65 Å", "log10_prefactor": 12.6}, {"step": "SiHCl2* → SiHCl* + Cl*", "times": "2", "rev-vdW-DF2": [-0.04, 0.71, 4.9, 6.2, 7.1], "r²SCAN+rVV10": [0.0, 0.84, 3.5, 5.0, 6.1], "optB88-vdW": [-0.02, 0.79, 4.0, 5.5, 6.5], "RPBE": [-0.05, 0.85, 3.4, 5.0, 6.1], "bonds_at_the_saddle": "Cl–Si 2.28 Å", "log10_prefactor": 12.4}, {"step": "SiHCl2* → SiCl2* + H*", "times": "2", "rev-vdW-DF2": [0.19, 0.88, 3.8, 5.4, 6.4], "r²SCAN+rVV10": [0.21, 0.97, 2.9, 4.6, 5.8], "optB88-vdW": [0.21, 0.96, 3.0, 4.7, 5.9], "RPBE": [0.16, 0.92, 3.4, 5.0, 6.1], "bonds_at_the_saddle": "Si–H 1.76 Å", "log10_prefactor": 13.1}, {"step": "SiCl2* → SiCl2(g)", "times": "2", "rev-vdW-DF2": [1.76, 1.76, -0.9, 2.1, 4.2], "r²SCAN+rVV10": [2.03, 2.03, -3.8, -0.3, 2.2], "optB88-vdW": [1.78, 1.78, -1.1, 1.9, 4.1], "RPBE": [1.18, 1.18, 5.2, 7.2, 8.5], "log10_prefactor": 17.6}, {"step": "SiHCl* → SiCl* + H*", "times": "2", "rev-vdW-DF2": [0.02, 0.39, 9.6, 10.2, 10.6], "r²SCAN+rVV10": [-0.05, 0.36, 9.9, 10.5, 10.9], "optB88-vdW": [0.03, 0.46, 8.8, 9.5, 10.1], "RPBE": [0.03, 0.38, 9.6, 10.2, 10.7], "bonds_at_the_saddle": "Si–H 1.93 Å", "log10_prefactor": 13.6}, {"step": "CH2C(CH2)N* + H* → CH3C(CH2)N*", "times": "4/3", "rev-vdW-DF2": [-0.03, 0.98, 3.1, 4.8, 6.0], "r²SCAN+rVV10": [0.08, 1.14, 1.4, 3.4, 4.8], "optB88-vdW": [0.03, 1.03, 2.5, 4.3, 5.6], "RPBE": [-0.03, 1.08, 1.9, 3.9, 5.2], "bonds_at_the_saddle": "C–H 1.71 Å", "log10_prefactor": 13.4}, {"step": "CH3C(CH2)N* + H* → CH3C(CH2)NH*", "times": "4/3", "values": "as above"}, {"step": "CH3C(CH2)NH* + H* → CH3C(CH2)NH2*", "times": "4/3", "values": "as above"}, {"step": "CH3C(CH2)NH2* → CH3C(CH2)NH2(g)", "times": "4/3", "values": "as above"}, {"step": "SiCl* + H* → HCl* + Si*", "times": "2", "rev-vdW-DF2": [0.82, 1.22, 1.0, 3.1, 4.6], "r²SCAN+rVV10": [1.04, 1.51, -2.1, 0.5, 2.4], "optB88-vdW": [0.84, 1.23, 0.9, 3.0, 4.5], "RPBE": [0.69, 1.28, 0.3, 2.5, 4.1], "bonds_at_the_saddle": "Si–Cl 2.76 Å, Cl–H 1.64 Å", "log10_prefactor": 13.8}, {"step": "Cl* + H* → HCl*", "times": "2", "rev-vdW-DF2": [1.38, 1.63, -3.2, -0.4, 1.7], "r²SCAN+rVV10": [1.62, 1.89, -6.0, -2.6, -0.3], "optB88-vdW": [1.44, 1.69, -3.9, -0.9, 1.2], "RPBE": [1.24, 1.66, -3.6, -0.6, 1.4], "bonds_at_the_saddle": "Cl–H 1.53 Å", "log10_prefactor": 14.0}, {"step": "HCl* → HCl(g)", "times": "4", "rev-vdW-DF2": [0.2, 0.2, 12.0, 12.2, 12.3], "r²SCAN+rVV10": [0.2, 0.2, 12.0, 12.2, 12.3], "optB88-vdW": [0.23, 0.23, 11.7, 11.9, 12.1], "RPBE": [-0.01, 0.0, 13.0, 13.1, 13.1], "log10_prefactor": 13.9}]}]}, "competing_reactions": {"fastest_steps_of_each_reactant_and_ligand": {"Ni(iPr-dad)2*": [{"step": "Ni(iPr-dad)2* → Ni(iPr-dad)2(g)", "rev-vdW-DF2": [1.28, 1.28, 5.9, 8.1, 9.6], "r²SCAN+rVV10": [1.39, 1.39, 4.7, 7.1, 8.8], "optB88-vdW": [1.49, 1.49, 3.6, 6.2, 8.0], "RPBE": [-0.45, 0.0, 13.0, 13.1, 13.1], "log10_prefactor": 19.3}, {"step": "Ni(iPr-dad)2* → Ni(iPr-dad)* + iPr-dad*", "values": "as above"}, {"step": "Ni(iPr-dad)2* → Ni(CH3CH(CH3)NCHCNCH(CH3)CH3)(iPr-dad)* + H*", "rev-vdW-DF2": [-2.12, 1.25, 1.0, 3.1, 4.5], "r²SCAN+rVV10": [-2.51, 1.27, 0.9, 2.9, 4.4], "optB88-vdW": [-2.08, 1.31, 0.4, 2.6, 4.1], "RPBE": [-1.0, 1.23, 1.2, 3.2, 4.7], "bonds_at_the_saddle": "C–H 1.60 Å", "log10_prefactor": 14.1}], "SiH2Cl2*": [{"step": "SiH2Cl2* → SiH2Cl2(g)", "rev-vdW-DF2": [0.36, 0.36, 12.5, 12.9, 13.1], "r²SCAN+rVV10": [0.37, 0.37, 12.3, 12.8, 13.1], "optB88-vdW": [0.45, 0.45, 11.5, 12.1, 12.5], "RPBE": [-0.19, 0.0, 13.0, 13.1, 13.1], "log10_prefactor": 16.1}, {"step": "SiH2Cl2* → SiHCl2* + H*", "values": "as above"}, {"step": "SiH2Cl2* → SiH2Cl* + Cl*", "rev-vdW-DF2": [-0.87, 0.58, 6.2, 7.2, 8.0], "r²SCAN+rVV10": [-1.01, 0.68, 5.2, 6.4, 7.2], "optB88-vdW": [-0.86, 0.6, 6.0, 7.1, 7.8], "RPBE": [-0.74, 0.85, 3.4, 4.9, 6.0], "bonds_at_the_saddle": "Cl–Si 2.25 Å", "log10_prefactor": 12.3}], "iPr-dad*": [{"step": "iPr-dad* → CH3CH(CH3)NCHCNCH(CH3)CH3* + H*", "values": "as above"}, {"step": "iPr-dad* → CH3CH(CH3)NCHCH* + CH3CH(CH3)N*", "rev-vdW-DF2": [0.41, 1.45, -2.2, 0.3, 2.2], "r²SCAN+rVV10": [0.54, 1.55, -3.3, -0.6, 1.4], "optB88-vdW": [0.35, 1.46, -2.3, 0.3, 2.1], "RPBE": [0.41, 1.61, -4.0, -1.1, 0.9], "bonds_at_the_saddle": "C–N 2.00 Å", "log10_prefactor": 13.1}, {"step": "iPr-dad* → iPr-dad(g)", "rev-vdW-DF2": [2.68, 2.68, -8.4, -3.6, -0.2], "r²SCAN+rVV10": [2.99, 2.99, -11.7, -6.3, -2.6], "optB88-vdW": [2.84, 2.84, -10.0, -5.0, -1.4], "RPBE": [0.89, 0.89, 10.7, 12.1, 13.1], "log10_prefactor": 20.0}]}, "the_precursor_alone": {"about": "One dose and purge of the precursor on the clean face at 400 °C, in rev-vdW-DF2's simulation.", "gases_given_off_less_taken_up_per_nm2": {"H2(g)": 2.1, "C2H4(g)": 1.6, "CH3C(CH2)NH2(g)": 1.5, "C2H2(g)": 1.0, "Ni(iPr-dad)2(g)": -1.0, "CH2CNH(g)": 0.98, "HCN(g)": 0.31}, "left_on_each_nm2": {"Si*": 1.5, "CH2C(CH2)N*": 1.1, "CH3*": 0.68, "CHCN*": 0.24}, "one_of_its_routes": "NiSi2(s) + Ni(iPr-dad)2(g) → 2 NiSi(s) + 2 CH3C(CH2)NH2(g) + 2 CH2C(CH2)N* + 2 C2H2(g) + 3 H2(g)", "steps": [{"step": "Ni(iPr-dad)2(g) → Ni(iPr-dad)2*", "values": "as above"}, {"step": "Ni(iPr-dad)2* → Ni(iPr-dad)* + iPr-dad*", "values": "as above"}, {"step": "Ni(iPr-dad)* → Ni* + iPr-dad*", "values": "as above"}, {"step": "iPr-dad* → CH3CH(CH3)NCHCNCH(CH3)CH3* + H*", "times": "2", "values": "as above"}, {"step": "CH3CH(CH3)NCHCNCH(CH3)CH3* → CH3CH(CH3)NCHCNC(CH3)CH3* + H*", "times": "2", "values": "as above"}, {"step": "CH3CH(CH3)NCHCNC(CH3)CH3* → CH3CH(CH3)NCHCNC(CH2)CH3* + H*", "times": "2", "values": "as above"}, {"step": "CH3CH(CH3)NCHCNC(CH2)CH3* → CH3CH(CH3)NCHC* + CH3C(CH2)N*", "times": "2", "values": "as above"}, {"step": "CH3CH(CH3)NCHC* → CH3C(CH3)NCHC* + H*", "times": "2", "values": "as above"}, {"step": "CH3C(CH3)NCHC* → CH3C(CH2)NCHC* + H*", "times": "2", "values": "as above"}, {"step": "CH3C(CH2)NCHC* → CH2C(CH2)NCHC* + H*", "times": "2", "values": "as above"}, {"step": "CH2C(CH2)NCHC* → CH2C(CH2)N* + CHC*", "times": "2", "values": "as above"}, {"step": "CH3C(CH2)N* + H* → CH3C(CH2)NH*", "times": "2", "values": "as above"}, {"step": "CH3C(CH2)NH* + H* → CH3C(CH2)NH2*", "times": "2", "values": "as above"}, {"step": "CH3C(CH2)NH2* → CH3C(CH2)NH2(g)", "times": "2", "values": "as above"}, {"step": "CHC* + H* → C2H2*", "times": "2", "values": "as above"}, {"step": "C2H2* → C2H2(g)", "times": "2", "rev-vdW-DF2": [1.91, 1.91, -2.3, 1.1, 3.5], "r²SCAN+rVV10": [2.12, 2.12, -4.6, -0.8, 1.9], "optB88-vdW": [1.86, 1.86, -1.7, 1.6, 3.9], "RPBE": [1.28, 1.28, 4.4, 6.7, 8.2], "log10_prefactor": 17.9}, {"step": "2 H* → H2*", "times": "3", "rev-vdW-DF2": [0.52, 1.32, 0.0, 2.3, 3.9], "r²SCAN+rVV10": [0.79, 1.58, -2.8, 0.0, 1.9], "optB88-vdW": [0.54, 1.36, -0.5, 1.9, 3.5], "RPBE": [0.45, 1.36, -0.5, 1.9, 3.5], "bonds_at_the_saddle": "H–H 1.08 Å", "log10_prefactor": 13.9}, {"step": "H2* → H2(g)", "times": "3", "rev-vdW-DF2": [0.05, 0.05, 11.3, 11.2, 11.1], "r²SCAN+rVV10": [0.04, 0.04, 11.4, 11.3, 11.2], "optB88-vdW": [0.06, 0.06, 11.1, 11.1, 11.0], "RPBE": [-0.02, 0.0, 12.0, 11.8, 11.6], "log10_prefactor": 11.6}, {"step": "Ni* → Ni(s)", "values": "as above"}, {"step": "NiSi2(s) → NiSi(s) + Si*", "times": "2", "reaction_energy_eV": {"rev-vdW-DF2": 0.1, "r²SCAN+rVV10": 0.3, "optB88-vdW": -0.01, "RPBE": 0.04}}, {"step": "1/2 Ni(s) + Si* → 1/2 NiSi2(s)", "times": "2", "values": "as above"}]}, "by_thermodynamics": {"about": "Each reactant's most favourable overall reaction by itself or with the film, whatever its rate, among the calculated solids and this network's gases, by rev-vdW-DF2's free energy at 300 °C.", "Ni(iPr-dad)2": {"reaction": "20 NiSi2(s) + Ni(iPr-dad)2(g) → Si3N4(s) + 21 NiSi(s) + 16 SiC(s) + 16 H2(g)", "electronic energy, and free energy at 200, 300 and 400 °C with each gas at 1 bar, in eV": {"rev-vdW-DF2": [-14.26, -24.87, -26.33, -27.83], "r²SCAN+rVV10": [-13.74, -24.35, -25.81, -27.31], "optB88-vdW": [-16.44, -27.04, -28.51, -30.01], "RPBE": [-8.1, -18.71, -20.17, -21.67]}, "agreement": "The functionals agree on the sign at 300 °C, where they differ by up to 8.34 eV, or 33% of its mean size."}, "SiH2Cl2": {"reaction": "SiH2Cl2(g) → 1/2 Si(s) + 1/2 SiCl4(g) + H2(g)", "electronic energy, and free energy at 200, 300 and 400 °C with each gas at 1 bar, in eV": {"rev-vdW-DF2": [-0.11, -0.29, -0.31, -0.35], "r²SCAN+rVV10": [-0.09, -0.27, -0.3, -0.33], "optB88-vdW": [-0.08, -0.26, -0.29, -0.32], "RPBE": [0.05, -0.13, -0.16, -0.19]}, "agreement": "The functionals agree on the sign at 300 °C, where they differ by up to 0.15 eV, or 57% of its mean size."}}, "decomposition_in_the_gas": {"method": "Single points in Gaussian bases in our DFT code, on PBE0-D3(BJ) structures, for the single steps that a search with the learned potential OrbMol-v2 found likeliest. Saddles have transition-state theory's rates, and bonds that break without one a ceiling, from rejoining at every collision. The rates are for 10 Pa of the vapour in 100 Pa of N2, and are forward ones alone, so less is lost where the products rejoin. Surfaces, chains and routes of several steps aren't counted, and can be far faster. Against 5 measured rates of silanes' and aluminium alkyls' eliminations at high pressure, the rates were off by a mean factor of 18.1 in ωB97M-V, 19.8 in PBE0-D3(BJ) and 86.0 in r²SCAN-D4. As free-energy barriers, in ωB97M-V, 8 differences between them of over 0.2 eV (0.68 on average) were 29% off, and 100% had the right sign. So ωB97M-V missed our pass mark (tenfold, with differences under 50% off and 85% right in sign). No transition metal's rate was checked, nor the slowing at low pressure. These rates aren't in the simulation.", "Ni(iPr-dad)2": {"fastest_at_400_°C": "Ni(iPr-dad)2 → Ni(iPr-dad) + iPr-dad", "doubts": ["Some of these results are doubtful; see the notes after them."], "log10 of a ceiling on the calculated channels' forward rate per second at 200, 300 and 400 °C": {"ωB97M-V": [-4.8, -0.2, 3.0], "PBE0-D3(BJ)": [-4.6, -0.4, 2.6], "r²SCAN-D4": [-3.1, 0.8, 3.5], "ωB97M(2)": [-3.0, 1.3, 4.3]}, "notes_on_the_results": {"doubts": ["The fastest channel, Ni(iPr-dad)2 → Ni(iPr-dad) + iPr-dad, needs a change of spin, so its real rate may be lower by many powers of ten."]}}, "SiH2Cl2": {"fastest_at_400_°C": "SiH2Cl2 → SiHCl + HCl", "log10 of the calculated channels' forward rate per second at 200, 300 and 400 °C": {"ωB97M-V": [-18.9, -13.3, -9.4], "PBE0-D3(BJ)": [-17.4, -12.1, -8.4], "r²SCAN-D4": [-18.2, -12.7, -8.9], "ωB97M(2)": [-19.7, -14.0, -10.0], "CCSD(T)": [-19.3, -13.6, -9.7]}}}}, "simulated_growth": {"about": "Simulated every 25 °C. Growth is the metal's atoms a nm² in the last cycle, and counts from 0.15. It's unlimited, as in chemical vapour deposition, if it's over 30 or if a dose of the precursor by itself still deposits over a quarter as much after 200 to 1,900 s of it, on the shared steps, which lack any traps or routes that this cycle's add. That deposit may then still be changing, by tenfold or more. What one reactant deposits otherwise is named at about that share, and etching is a net loss of the metal. Such rates assume an endless supply of gas. Self-limited growth needn't be saturated, since the cycle may clear the residues that stop a reactant by itself. A window is where growth is self-limited, the metal's share of the deposit is within 9 at.% of the film's, the precursor doesn't go on depositing with its residues, and no foreign solid is named. One is named only if it's favoured at the end of every dose (in unlimited growth, of the precursor's), among the elements and the incomplete set of compounds, nearly all binary, that were calculated. The face also has to hold over one atom a nm² of each of its foreign elements, even if only in whole ligands, so a solid may be favoured within a window too. Of several, the one that gains most for each of its atoms is named, though another may be more stable. All four functionals put every checked deposition from a halide, a carbonyl or RuO4 too far uphill, by about half of its enthalpy's mean size, so a lack of growth, or etching, may be false even where they agree.", "doubt": "Any metal from the precursor by itself grows at this compound face's rates, though it would soon cover the face, so such growth may be false. The precursor's carbon has no sink in the model's main runs, so any that stays shuts the face, and limits the growth by assumption. A lack of deposition by the precursor alone, or a window's upper end, is therefore no sign that it's stable. In the other limit, if its carbon can also become graphite with no barrier, which may be too easy, the precursor alone first goes on depositing at 400 °C in rev-vdW-DF2. Only bare C atoms and chains become graphite, so any other fragments can jam the face, and delay that by over 100 K. Near or below the simulated amounts of Cl*, DFT's layers rebuild the face or react, so their saturation is unsure, and a real face may go on reacting.", "rev-vdW-DF2": {"outcomes": {"50 to 150 °C": "no growth of NiSi2", "175 °C": "no growth of NiSi2, with solid SiC favoured", "200 °C": "no growth of NiSi2, with solid Si3N4 favoured", "225 °C": "no growth of NiSi2, with solid SiC favoured", "250 to 300 °C": "no growth of NiSi2, with solid C favoured", "325 to 350 °C": "self-limited growth, with solid C favoured", "375 to 600 °C": "unlimited growth, with solid C favoured", "625 to 650 °C": "unlimited growth"}, "°C": [100, 150, 200, 250, 300, 350, 400], "Ni in a cycle": [0, 0, 0.0075, 0.03, 0.098, 0.3, 0.54], "Si in a cycle": [0, 0, 0, 0.028, 0.2, 0.6, 1.1], "Ni from the precursor alone, with no sink for its carbon": [0, 0, 0, 0, 0, 0.023, 0.32], "Ni from the precursor alone, if its residues can form solids, and its carbon graphite, with no barrier": [0, 0, 0, 0, 0, 0.024, 0.33], "still_changing_in_the_last_cycle": "250 and 300 °C", "earlier_cycles_that_did_grow_where_the_last_doesn't,_if_ten_or_more": {"275 °C": 49, "300 °C": 45}, "C left in broken ligands by its first dose": [1.6, 4.6, 11, 9.9, 8.2, 7.3, 4.5], "at_300_°C_where_the_cycles_give_no_growth": {"left_on_each_nm2": {"Cl*": 3.3, "CH3*": 2.8, "Si*": 0.9, "CH2C(CH2)N*": 0.15}, "most_limiting_step": "Ni(iPr-dad)2* → Ni(iPr-dad)* + iPr-dad*, in the dose and purge of Ni(iPr-dad)2. Its barrier on the bare face is 0.69 eV. Made ten times faster both ways, it raises the growth a few cycles later from 0.096 to 0.17, the most of 34 tried that pile up no residue. Over the last 20 of 200 more cycles the mean growth is 0.14 with that haste, and 0.09 without."}}, "r²SCAN+rVV10": {"outcomes": {"50 to 250 °C": "no growth of NiSi2", "275 to 375 °C": "no growth of NiSi2, with solid SiC favoured", "400 °C": "self-limited growth, with solid C favoured", "425 to 650 °C": "unlimited growth, with solid C favoured"}, "°C": [100, 150, 200, 250, 300, 350, 400], "Ni in a cycle": [0, 0, 0, 0, 0.0062, 0.039, 0.18], "Si in a cycle": [0, 0, 0, 0, 0.012, 0.078, 0.36], "Ni from the precursor alone, with no sink for its carbon": [0, 0, 0, 0, 0, 0, 0.011], "Ni from the precursor alone, if its residues can form solids, and its carbon graphite, with no barrier": [0, 0, 0, 0, 0, 0, 0], "C left in broken ligands by its first dose": [4.3, 7.6, 12, 10, 8.6, 7.5, 6.5], "at_375_°C_where_the_cycles_give_no_growth": {"left_on_each_nm2": {"Si*": 5.5, "Cl*": 2.6, "CH3*": 2.1, "CH2C(CH2)N*": 0.31}, "most_limiting_step": "CH3* → CH3(g), in the dose and purge of SiH2Cl2. Its barrier on the bare face is 2.71 eV. Made ten times faster both ways, it raises the growth a few cycles later from 0.081 to 0.2, the most of 34 tried that pile up no residue. Over the last 20 of 200 more cycles the mean growth is 0.17 with that haste, and 0.081 without."}}, "optB88-vdW": {"outcomes": {"50 to 150 °C": "no growth of NiSi2", "175 to 225 °C": "no growth of NiSi2, with solid Si3N4 favoured", "250 to 275 °C": "no growth of NiSi2, with solid C favoured", "300 to 350 °C": "self-limited growth, off the film's composition, with solid C favoured", "375 °C": "self-limited growth, with solid C favoured", "400 to 550 °C": "unlimited growth, with solid C favoured", "575 to 650 °C": "unlimited growth, off the film's composition, with solid C favoured"}, "°C": [100, 150, 200, 250, 300, 350, 400], "Ni in a cycle": [0, 0, 0.013, 0.0083, 0.23, 0.74, 1.1], "Si in a cycle": [0, 0, 0, 0.0089, 0.23, 0.84, 2.2], "Ni from the precursor alone, with no sink for its carbon": [0, 0, 0, 0, 0, 0.023, 0.54], "Ni from the precursor alone, if its residues can form solids, and its carbon graphite, with no barrier": [0, 0, 0, 0, 0, 0.025, 0.58], "still_changing_in_the_last_cycle": "150 °C", "earlier_cycles_that_did_grow_where_the_last_doesn't,_if_ten_or_more": {"250 °C": 27, "275 °C": 20}, "C left in broken ligands by its first dose": [0.22, 3.7, 10, 10, 10, 11, 7.7], "at_275_°C_where_the_cycles_give_no_growth": {"left_on_each_nm2": {"Cl*": 7.8, "CH2C(CH2)N*": 2.5, "CH3*": 0.98, "CH2C(CH2)NH*": 0.39}, "most_limiting_step": "Cl* + H* → HCl*, in the dose and purge of SiH2Cl2. Its barrier on the bare face is 1.69 eV. Made ten times faster both ways, it raises the growth a few cycles later from 0.049 to 0.27, the most of 35 tried that pile up no residue. Over the last 20 of 200 more cycles the mean growth is 0.31 with that haste, and 0.056 without."}}, "RPBE": {"outcomes": {"50 to 650 °C": "no growth of NiSi2"}, "°C": [100, 150, 200, 250, 300, 350, 400], "Ni in a cycle": [0, 0, 0, 0, 0, 0, 0], "Si in a cycle": [0, 0, 0, 0, 0, 0, 0], "Ni from the precursor alone, with no sink for its carbon": [0, 0, 0, 0, 0, 0, 0], "Ni from the precursor alone, if its residues can form solids, and its carbon graphite, with no barrier": [0, 0, 0, 0, 0, 0, 0], "C left in broken ligands by its first dose": [0, 0, 0, 0, 0, 0, 0], "at_400_°C_where_the_cycles_give_no_growth": {"left_on_each_nm2": {"Si*": 1.5}}}, "rev-vdW-DF2, if every adsorbate crowds every other": {"50 to 150 °C": "no growth of NiSi2", "175 °C": "no growth of NiSi2, with solid Si3N4 favoured", "200 to 425 °C": "no growth of NiSi2", "450 to 650 °C": "no growth of NiSi2; the precursor by itself deposits more if its residues can form Ni3C (which is unstable to its elements at 300 °C, and so stands for an impure film)"}, "rev-vdW-DF2, if a metal atom can join or leave the film with one halogen, as at a kink": {"50 to 150 °C": "no growth of NiSi2", "175 °C": "no growth of NiSi2, with solid SiC favoured", "200 °C": "no growth of NiSi2, with solid Si3N4 favoured", "225 °C": "no growth of NiSi2, with solid SiC favoured", "250 to 300 °C": "no growth of NiSi2, with solid C favoured", "325 to 350 °C": "self-limited growth, with solid C favoured", "375 to 600 °C": "unlimited growth, with solid C favoured", "625 to 650 °C": "unlimited growth"}}, "one_simulated_cycle": {"about": "Cycle 100 of rev-vdW-DF2's simulation at 350 °C, on each nm². Only the largest amounts are given.", "doses": [{"dose": "Ni(iPr-dad)2", "gases_given_off_less_taken_up": {"H2(g)": 0.82, "C2H4(g)": 0.45, "CH3C(CH2)NH2(g)": 0.33, "Ni(iPr-dad)2(g)": -0.3, "C2H2(g)": 0.2, "HCl(g)": 0.084, "CH2CNH(g)": 0.057}, "left_after_its_purge": {"Si*": 9.6, "CH3*": 1.9, "CH2C(CH2)N*": 0.78, "Cl*": 0.39, "CH2C(CH2)NH*": 0.057}, "change_in_solids": {"NiSi2(s)": 0.3}}, {"dose": "SiH2Cl2", "gases_given_off_less_taken_up": {"SiH2Cl2(g)": -5.4, "SiCl2(g)": 4.8, "H2(g)": 3.8, "HCl(g)": 1.1, "CH3C(CH2)NH2(g)": 0.69, "CH2CNH(g)": 0.12, "C2H4(g)": 0.033}, "left_after_its_purge": {"Si*": 10, "CH3*": 2.0, "Cl*": 0.56}, "change_in_solids": {}}]}, "simulated_window_up_to_400_°C": {"rev-vdW-DF2": "none", "r²SCAN+rVV10": "none", "optB88-vdW": "none", "RPBE": "none", "agreement": "No functional has one.", "rev-vdW-DF2, if every adsorbate crowds every other": "none", "rev-vdW-DF2, if a metal atom can join or leave the film with one halogen, as at a kink": "none", "self-limited growth, without the window's other conditions": {"rev-vdW-DF2": "325 to 350 °C", "r²SCAN+rVV10": "400 °C", "optB88-vdW": "300 to 375 °C", "RPBE": "none"}}}